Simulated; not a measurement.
{"material": "amorphous Zn₇₈In₁₄Sn₈ oxide", "nominal_atomic_percent": {"In": 6.51, "O": 53.49, "Sn": 3.72, "Zn": 36.28}, "how_its_cells_were_made": "The learned potential PET-MAD-S 1.6 cooled 6 melts of about 100 atoms (starting temperature 2400 to 2600 K) at 52 to 170 K/ps, with its pressure corrected to DFT's, to 45% of their starting temperature, and then to 300 K in a few ps. VASP, in r²SCAN+rVV10 without spin, then relaxed each glass's atoms and volume at 0 K. Springs kept the hot anions from pairing. So fast a quench leaves more disorder than a real glass has, and the composition may really crystallise or unmix.", "cell": "Number 4 of 6. One cell's values scatter about the glass's.", "atoms_in_the_cell": {"In": 6, "O": 53, "Sn": 4, "Zn": 36}, "structure": {"method": "A learned potential's quench, last relaxed in r²SCAN+rVV10 by our DFT code.", "cubic_cell_side_angstrom": 10.785, "positions_angstrom": {"In": [[6.76, 4.14, 6.48], [7.61, 4.48, 3.18], [4.47, 10.17, 4.79], [1.68, 6.49, 6.49], [2.63, 1.1, 8.72], [2.09, 6.37, 1.4]], "O": [[3.79, 5.97, 2.66], [3.82, 0.51, 1.63], [10.51, 9.17, 4.44], [7.89, 0.17, 6.26], [8.66, 0.68, 3.2], [9.17, 1.71, 9.68], [4.69, 1.65, 9.03], [1.53, 4.8, 7.68], [2.88, 5.1, 5.2], [7.37, 2.56, 7.8], [8.17, 7.76, 4.28], [8.13, 7.55, 10.21], [2.71, 2.18, 6.95], [0.41, 2.93, 4.4], [1.35, 4.3, 1.75], [0.37, 0.71, 1.9], [5.92, 0.68, 3.97], [8.2, 3.34, 4.92], [8.47, 5.02, 7.5], [5.44, 6.48, 10.51], [10.75, 10.33, 6.91], [0.21, 6.53, 0.34], [4.8, 9.44, 10.25], [3.0, 2.53, 3.5], [7.27, 3.95, 10.23], [2.74, 8.3, 0.81], [5.43, 8.47, 5.99], [4.96, 4.55, 7.96], [10.5, 6.19, 5.58], [1.56, 1.9, 10.25], [6.37, 5.52, 4.93], [6.51, 1.17, 0.76], [4.18, 8.77, 3.33], [8.98, 3.27, 1.82], [4.58, 10.64, 6.83], [8.28, 8.24, 7.07], [2.43, 0.13, 4.51], [5.14, 3.02, 5.75], [10.21, 4.38, 9.92], [1.23, 6.96, 3.23], [2.45, 8.24, 5.69], [9.44, 8.38, 2.1], [10.18, 9.72, 9.97], [4.35, 3.64, 0.38], [2.36, 9.87, 8.55], [2.56, 5.4, 10.27], [6.38, 9.15, 1.63], [5.69, 3.64, 2.79], [7.12, 10.19, 8.84], [7.01, 5.98, 1.85], [9.58, 5.4, 3.17], [3.2, 7.27, 8.21], [0.23, 7.26, 8.19]], "Sn": [[8.73, 3.59, 8.88], [4.31, 9.38, 1.47], [10.11, 7.27, 3.78], [0.82, 5.69, 9.34]], "Zn": [[6.82, 7.32, 5.5], [7.73, 1.41, 4.81], [7.0, 0.09, 2.36], [8.3, 0.83, 8.07], [5.1, 5.27, 1.37], [2.18, 0.92, 2.61], [0.51, 9.29, 8.4], [5.79, 0.33, 9.9], [1.94, 4.18, 3.61], [7.48, 7.77, 2.46], [2.39, 3.44, 0.31], [7.35, 5.83, 10.69], [4.85, 2.33, 4.0], [9.37, 6.68, 7.14], [8.0, 2.31, 0.54], [10.1, 2.11, 2.94], [1.23, 9.81, 5.54], [9.22, 9.58, 5.88], [3.76, 8.78, 7.15], [9.92, 8.12, 0.29], [5.41, 3.44, 9.51], [4.63, 5.08, 4.21], [4.93, 2.16, 1.44], [3.07, 8.5, 9.72], [6.35, 8.27, 10.46], [4.84, 1.72, 7.07], [2.96, 7.43, 3.94], [8.62, 8.92, 8.89], [10.26, 4.73, 1.33], [3.31, 4.06, 6.91], [1.94, 1.92, 5.21], [10.04, 10.12, 2.78], [9.99, 4.34, 4.95], [4.22, 5.92, 9.14], [6.46, 9.76, 7.02], [10.76, 0.8, 10.66]]}}, "density": {"method": "The volume that VASP's r²SCAN+rVV10 gave after the learned potential's quench.", "known_error": "It was 4% from the measured density (root mean square) in 45 oxide glasses and dense films.", "g_per_cm3": 5.78}, "thermal_conductivity": {"method": "Calculated by the harmonic theory of Allen and Feldman, in r²SCAN+rVV10 without spin, by our plane-wave PAW DFT code. That relaxed the cell's atoms again at its volume, to 0.003 eV/Å, and found its force constants by perturbation theory, at 500 eV and Γ. They were interpolated to 4×4×4 wavevectors, with the long-ranged forces of the Born charges. A mode's diffusivity sums its couplings to the others by the heat flux, and we gave that sum's delta function a Gaussian's standard deviation of 0.93 meV, which is four spacings of the lower half of the modes. The modes have Bose–Einstein statistics, and the structure is frozen at every temperature. Anharmonicity, the long free paths of sound waves, any electrons' heat and a film's interfaces are left out.", "known_error": "It usually reads low, and it failed its check on films. For about 55 bulk oxide glasses at room temperature, it gave a median 0.8 of the measured value, and 0.65 to 1.1 for eight in ten. About a quarter of those were measured as diffusivities, which we multiplied by our own heat capacities. For 19 oxide and nitride films the median was 0.8 too, but that range was 0.5 to 1.6, and it predicted the changes between one laboratory's films no better than assuming none. In–Zn and In–Ga–Zn oxides read 0.45 to 0.75, and no oxide of Hf or Zr could be checked. Other temperatures are nearly unchecked, and the cold values can be much lower still, as Si₃N₄'s was at 100 K.", "cautions": ["Some of these results are doubtful; see the notes after them."], "at_300_k_w_per_m_k": 0.773, "along_x_y_and_z_at_300_k_w_per_m_k": [0.748, 0.79, 0.781], "by_temperature_w_per_m_k": {"100 K": 0.471, "150 K": 0.596, "200 K": 0.679, "250 K": 0.735, "300 K": 0.773, "400 K": 0.819, "500 K": 0.843, "600 K": 0.857}, "notes_on_the_results": {"cautions": ["In this cell, the Bragg reflections are near or over our limit for a glass, so there may be some crystalline order."]}}, "dielectric_response": {"method": "Perturbation theory in r²SCAN+rVV10 by our DFT code, on a shifted 2×2×2 mesh, with the ions' part from the harmonic modes at Γ. One soft mode can dominate that part in a cell.", "known_error": "These weren't themselves checked against measurements. In 356 oxide cells both constants were a median 2% above those of a method in VASP, whose static constant erred by about 25% against measured oxides. That one was 1.6 to 1.8 times too high for five of nine films with much La or Zr, and only 0.4 to 0.6 of the four highest measured constants, those of Nb₂O₅, SrTa₂O₆, LaLuO₃ and a bismuth borate.", "electronic_dielectric_constant": 4.29, "static_dielectric_constant": 12.8, "mean_born_charges_e": {"In": 3.16, "O": -2.07, "Sn": 3.71, "Zn": 2.11}}, "notes_on_the_results": {"remarks": ["2 of the 6 melts showed Bragg peaks at first, and ended amorphous only when cooled again, faster."]}, "run_times": ["r²SCAN+rVV10 relaxation, perturbation theory with a field and Allen–Feldman sums in our DFT code (99 atoms): 649 s on 16 vCPUs (AMD EPYC)."]}